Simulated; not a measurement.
{"formula": "Y2Ni3PtGa4", "space_group": "P-4m2", "property": "electric field gradients and quadrupole couplings", "method": {"name": "r²SCAN", "program": "dft", "known_error": "In our tests on 74 crystals, 83 quadrupole couplings of various elements lay typically 10% from the measured ones, and within 25% four times in five, though small ones can be far off."}, "notes": ["Spin–orbit coupling is left out, which can move the gradients at and beside Pt. In our tests it moved some heavy elements' by next to nothing, and Bi's in Bi₂Se₃ by over half."], "caution": "Some of these results are doubtful; see the notes after them.", "values": {"sites": null}, "structure": {"cell": {"a": 4.003, "c": 10.255}, "sites": [["Y", "2g", 0, 0.5, 0.2615], ["Ni", "1a", 0, 0, 0], ["Ni", "2g", 0, 0.5, 0.6312], ["Pt", "1b", 0.5, 0.5, 0], ["Ga", "1c", 0.5, 0.5, 0.5], ["Ga", "1d", 0, 0, 0.5], ["Ga", "2g", 0, 0.5, 0.8585]], "relaxed_in": "r²SCAN", "starting_structure": "a calculated one from the Alexandria database"}, "ground_state": {"method": "r²SCAN", "program": "dft", "energy_above_hull_meV_per_atom": 35, "magnetic_order": "none"}, "notes_on_the_results": {"notes": ["The gradients are for atoms at rest. Vzz is the tensor's principal value of largest size, in 10²¹ V/m², and η its asymmetry. A site's number counts its element's sites in the structure's order. None is given as a value, since a gradient at Pt didn't settle.", "The gradient at Pt didn't settle, since its Vzz of about +0.04 changes by 0.34 on a coarser mesh of k-points.", "Vzz at other sites: Y +3.26, Ni1 −1.34, Ni2 −0.28, Ga1 −3.89, Ga2 −3.70, Ga3 −4.89.", "At another element's site that isn't called unsure, a coarser mesh of k-points may change the gradient by up to a quarter, or by 0.04 × 10²¹ V/m² where it is small."]}, "run_times": {"this_property": ["r²SCAN single point with electric field gradients (10 atoms, 2,400 k-points, 800 eV cutoff): 1.7 min on 16 vCPUs (AMD EPYC).", "r²SCAN single point with electric field gradients (10 atoms, 1,152 k-points, 800 eV cutoff): 4.0 min on 4 vCPUs (AMD EPYC).", "Together these used 44 vCPU-minutes."]}}